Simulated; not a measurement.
{"formula": "MgAl2H8", "space_group": "P-3m1", "property": "band gap under pressure", "method": {"name": "r²SCAN+rVV10, from cells of slightly less and more volume with the shape and atoms relaxed, at 0 K", "program": "dft", "known_error": "In our tests of r²SCAN on nine mostly stiff crystals without moments, the gap's dE/d ln V was on average 1.0 eV from the measured one and its dE/dP 7 meV per GPa, though a soft crystal's error per GPa can be many times that."}, "notes": ["Its molecules, chains or layers are only weakly bound to one another, so the modulus, and any slope per GPa, is rough.", "The remaining notes are on the crystal's structure and ground state.", "The gap in r²SCAN+rVV10 is typically 20 to 30% too narrow, by our tests."], "caution": "Some of these results are doubtful; see the notes after them.", "structure": {"cell": {"a": 5.203, "c": 5.719}, "sites": [["Mg", "1a", 0, 0, 0], ["Al", "2d", "1/3", "2/3", 0.3024], ["H", "2d", "1/3", "2/3", 0.582], ["H", "6i", 0.1675, 0.8325, 0.1959]], "relaxed_in": "r²SCAN+rVV10", "starting_structure": "a calculated one from the Materials Project"}, "values": {"gap_slope_with_pressure_meV_per_GPa": 60.2, "gap_slope_with_log_volume_eV": -1.06, "least_direct_gap_slope_with_log_volume_eV": -2.71, "hydrostatic_bulk_modulus_GPa": 17.5}, "ground_state": {"method": "r²SCAN+rVV10", "program": "dft", "energy_above_hull_meV_per_atom": 56, "band_gap_eV": 5.16, "magnetic_order": "none"}, "notes_on_the_results": {"notes": ["With 2% less and more volume (steps of 0.02 in ln V), and the shape and atoms relaxed, the pressure changes by +0.36 and −0.34 GPa, which is a bulk modulus of 17.5 GPa. Each 1% of volume changes a by 0.13% and c by 0.75%.", "The r²SCAN+rVV10 gap changes by +21 meV when squeezed and by −21 meV when stretched, so dE/d ln V is −1.06 eV and dE/dP is 60.2 meV per GPa.", "The least direct gap changes by +51 meV when squeezed and by −57 meV when stretched, so its dE/d ln V is −2.71 eV and its dE/dP is 154.2 meV per GPa.", "Its elastic constants didn't settle whether the structure is mechanically stable, and these results are for it with its symmetry kept."]}, "run_times": {"this_property": ["r²SCAN+rVV10 relaxation in a fixed cell, 5 runs (11 atoms, 336 k-points): from 5 s (1 step) to 7 s (5 steps) on 16 vCPUs (AMD EPYC), summing to 31 s.", "r²SCAN+rVV10 single point with band energies, 3 runs (11 atoms, 100 k-points, bands at 28 k-points): 5 to 6 s each on 4 vCPUs (AMD EPYC), summing to 17 s.", "Together these used 9.4 vCPU-minutes."]}}